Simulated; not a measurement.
{"formula": "V2NiSi", "space_group": "P4/mmm", "property": "relaxed structure and formation energy", "method": {"name": "r²SCAN", "program": "dft", "known_error": "On magnetic metals in our tests, it missed measured formation enthalpies by 0.08 eV per atom and volumes by 2% on average. Its competing phases and elements may have used any of our builds. Put on one zero, their energies agreed within 0.13 meV per atom in nine of ten, but about one magnetic run in fifty ended in another state."}, "notes": ["A learned potential took the relaxation's first steps, and DFT finished it. No distortion of lower symmetry was looked for, except any that an order of spins or orbitals brings, so the crystal may be unstable against one.", "The hull is built from a list of measured and predicted phases of these elements, in the same method. Most of those were relaxed by a learned potential and then loosely by DFT, which in a few left the potential's cell as it was.", "In our tests the cohesive energies of 22 transition metals missed by 0.4 eV per atom on average, and a compound carries its elements' errors in proportion.", "The states at the Fermi level are averaged over about 0.1 eV.", "The formation energy is relative to bcc V, ferromagnetic fcc Ni and diamond Si.", "r²SCAN can give a metal moments that are too large, or that the real one lacks, and can choose the wrong order."], "caution": "Some of these results are doubtful; see the notes after them.", "structure": {"cell": {"a": 3.491, "c": 3.997}, "sites": [["V", "2e", 0, 0.5, 0.5], ["Ni", "1a", 0, 0, 0], ["Si", "1c", 0.5, 0.5, 0]], "relaxed_in": "r²SCAN", "before_relaxation": {"source": "a calculated one from the Alexandria database", "space_group": "P4/mmm", "cell": {"a": 3.514, "c": 3.978}, "sites": [["V", "2e", 0, 0.5, 0.5], ["Ni", "1a", 0, 0, 0], ["Si", "1c", 0.5, 0.5, 0]]}}, "values": {"formation_energy_eV_per_atom": -0.467, "energy_above_hull_meV_per_atom": 51, "cohesive_energy_eV_per_atom": 5.13, "band_gap_eV": 0.0, "states_at_fermi_level_per_eV_per_atom": 0.6, "unenhanced_sommerfeld_coefficient_mJ_per_K2_per_mol_of_atoms": 1.41, "density_g_per_cm3": 6.43, "volume_Å3_per_atom": 12.18, "magnetic_order": "antiferromagnetic", "kind_of_order_is_decided_in_this_method": true, "net_moment_μB_per_formula_unit": 0.0, "dimensions_of_bonding": 3, "is_polar": false, "nearest_neighbours_Å": {"Ni–Si": 2.47, "V–V": 2.47}, "neighbours": {"V": "4 V at 2.47 Å, 4 Ni at 2.65 Å and 4 Si at 2.65 Å [cuboctahedron]", "Ni": "4 Si at 2.47 Å and 8 V at 2.65 Å [cuboctahedron]", "Si": "4 Ni at 2.47 Å and 8 V at 2.65 Å [cuboctahedron]"}, "shortest_distances_of_other_pairs_Å": {"Ni–Ni": 3.49, "Si–Si": 3.49}, "lowest_mixture_of_other_formulas": [{"formula": "V3Si", "space_group": "Pm-3n", "share_of_atoms": 0.4, "formation_energy_eV_per_atom": -0.509, "structure_is_from": "the Materials Project"}, {"formula": "V2Ni3Si", "space_group": "P6_3/mmc", "share_of_atoms": 0.3, "formation_energy_eV_per_atom": -0.431, "structure_is_from": "our own calculations"}, {"formula": "VNiSi", "space_group": "Pnma", "share_of_atoms": 0.3, "formation_energy_eV_per_atom": -0.617, "structure_is_from": "the Materials Project"}], "energy_above_that_mixture_meV_per_atom": 51}, "notes_on_the_results": {"notes": ["In a separate calculation of its elastic constants at 0 K, a strain lowered the structure's energy, so it came out mechanically unstable. These values are for it undistorted.", "Another structure of this formula, one built by analogy with a form of V₂FeSi, in space group Ama2, lies 81 meV per atom above the crystal."]}, "run_times": {"relaxation_and_ground_state": ["The learned potential PET-OMat, first guess at the structure, which DFT may not use (4 atoms): 7 s on 4 vCPUs (AMD EPYC).", "r²SCAN single point, 12 runs: from 4 s (4 atoms, 192 k-points, spin-polarised) to 22 s (16 atoms, 196 k-points, spin-polarised, light settings) on 4 vCPUs, summing to 2.1 min.", "r²SCAN single point, 2 runs (spin-polarised): 23 s (8 atoms, 2,352 k-points) and 36 s (16 atoms, 1,176 k-points) on 16 vCPUs (AMD EPYC).", "r²SCAN relaxation, 4 runs (4 atoms, 768 k-points, spin-polarised, 5 steps): 14 to 24 s each on 4 vCPUs (Intel Xeon), summing to 77 s.", "r²SCAN relaxation, 7 runs: from 9 s (4 atoms, 4,312 k-points, 4 steps) to 28 s (4 atoms, 4,704 k-points, spin-polarised, 6 steps) on 16 vCPUs (AMD EPYC), summing to 2.0 min.", "r²SCAN single point with band energies (8 atoms, 2,352 k-points, bands at 214 k-points, spin-polarised): 24 s on 16 vCPUs (AMD EPYC).", "Together these used 68 vCPU-minutes."]}}